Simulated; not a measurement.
{"material": "amorphous Ga₀.₆Ta₀.₄O₁.₉ on Si", "family": "amorphous insulators on silicon, germanium and other cubic channels", "design": {"channel": "Si", "host": "Ga", "guest": "Ta", "share": 0.4, "nitrogen": 0}, "what": "band alignment of amorphous Ga₀.₆Ta₀.₄O₁.₉ and Si(001), as the mean of 10 stacks", "method": "A stack is periodic, with two abrupt interfaces on Si(001), and has no native oxide, interlayer, hydrogen or fixed charge. The insulator has just enough extra anions to take the electrons of the faces' cut bonds. The insulator was melted and quenched between the faces by the learned potential PET-MAD, with every mass set to 25 u, under restraints that keep the channel whole, its back bonds free of anions, the anions apart and the film unpolarised. Then r²SCAN relaxed it for up to about eight steps at one k-point, with the channel's inner planes held, and lined up the two sides by the potentials at their atoms. The insulator's edges are medians over 6 cells of the glass alone, which PET-MAD quenched and r²SCAN relaxed. They are from PBE0 with 1/ε∞ of exact exchange, in one snapshot of PET-MAD's zero-point and 300 K vibrations. The channel's edges are HSE06's at r²SCAN's lattice, with the valence edge raised as spin–orbit coupling raises r²SCAN's. The code is our DFT code, but for the channel's lattice and spin–orbit shift and the glass's ε∞, which are VASP's. The optical permittivity is from r²SCAN in VASP.", "check_against_measurements": {"summary": "This method failed its check, against internal photoemission from one group on 12 channels and photoemission from seven groups on silicon. Between channels, a change in the insulator's conduction edge over the channel's valence edge was 0.68 eV off (root mean square), where 0.5 was allowed and predicting no change gives 0.70. A change of insulator was 0.69 eV off for electrons, against 0.64, and 0.87 for holes, against 0.92. Without silica, both were about twice as far off as predicting no change. Against internal photoemission, the conduction edges of insulators other than silica lay 0.5 eV too low on silicon, on average, and 0.5 eV too high on germanium. Barriers for holes were 0.7 eV too high on average, and Al₂O₃'s and HfO₂'s on silicon 0.9 to 2.3 eV too high. Nine of the alloy channels weren't compared, SiGe among them. The channel's gap, which the barrier for electrons subtracts, is unchecked, as are the density, the permittivity and the bonds.", "properties": {}}, "caveats": ["The potential feels no long-range field, and it sets where the ions near the interface end up, and so the interface's dipole. Melting eight pairs again in r²SCAN moved their mean barriers by up to 0.7 eV, and the standard errors leave that out.", "A stack has a gap if r²SCAN gives it over 0.3 eV at its one k-point. The others are averaged in, and the mean is unsound if they are the majority.", "By our own rule, a cell is partly crystallised if its cations' strongest Bragg peak is over half a perfect crystal's. Glassy ones have 0.15 to 0.4 of it, and some lie between.", "The hybrid's gaps of these glasses can miss those of real films by about 2 eV either way. Silica's is 9.9 eV against a measured 8.9 (Afanas'ev and Stesmans, 2000)."], "percent_of_stacks_with_a_gap": 50.0, "channel_gap_ev": 1.117, "values": {"electron_barrier_ev": 0.571, "hole_barrier_ev": 4.204, "insulator_gap_ev": 5.892, "density_g_cm3": 5.78, "optical_permittivity": 3.45}, "standard_errors_of_sampling": {"electron_barrier_ev": 0.137, "hole_barrier_ev": 0.132, "insulator_gap_ev": 0.076, "density_g_cm3": 0.045, "optical_permittivity": 0.039}, "standard_deviation_between_stacks_ev": 0.402, "with_the_glass_edges_from": {"r2scan": {"electron_barrier_ev": -0.197, "hole_barrier_ev": 2.895}, "hse06": {"electron_barrier_ev": 0.196, "hole_barrier_ev": 3.625}, "dielectric_dependent_pbe0_at_rest": {"electron_barrier_ev": 0.659, "hole_barrier_ev": 4.286}}, "partly_crystallised_but_counted_with_the_rest": {"stacks": "0 of 10", "cells_of_the_glass": "0 of 6"}, "definitions": "The barrier for holes is the channel's valence edge less the insulator's, and that for electrons is the insulator's conduction edge less the channel's. By our own rule, the glass's valence edge passes over one filled level for every 20 anions, which in oxides usually puts it 0.2 to 0.7 eV under the highest, and with nitrogen can put it further. Its conduction edge passes over up to as many empty levels that are spread over fewer than ten atoms.", "run_times": ["r²SCAN and HSE06 on the channel's crystal in our DFT code (8 atoms): 26 s on 16 vCPUs (Intel Xeon).", "melt, quench and vibrations of the glass with PET-MAD, 6 runs (110 atoms): 1,133 to 1,298 s each on 4 vCPUs (Intel Xeon).", "r²SCAN relaxation of the glass in our DFT code, 6 runs (110 atoms): 248 to 396 s each on 16 vCPUs (AMD EPYC, Intel Xeon).", "levels of the glass in our DFT code, once with HSE06 and twice with dielectric-dependent PBE0, 6 runs (110 atoms): 344 to 570 s each on 16 vCPUs (AMD EPYC).", "melt and quench of the insulator on the channel with PET-MAD, 10 runs (220 atoms): 1,293 to 3,387 s each on 16 vCPUs (AMD EPYC).", "r²SCAN relaxation of the stack in our DFT code, 10 runs (220 atoms): 102 to 489 s each on 16 vCPUs (AMD EPYC, Intel Xeon)."]}